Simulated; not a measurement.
{"formula": "CdZnTe2", "space_group": "P3m1", "property": "point defect", "of": {"defect": "N on Te's site", "site": ["Te", "1b", "1/3", "2/3", 0.8508]}, "method": {"name": "HSE06 supercell at one k-point, with the atoms held where r²SCAN+rVV10 left them after a search in PBEsol, and corrected for its size", "program": "VASP 6.6.1, with our DFT code for the band gap and the permittivities, and pydefect 0.10.1 for the correction"}, "notes": ["Charges from +1 to −1 were calculated, in a supercell of 48 atoms whose images lie 11.5 Å apart. There, at one mean-value k-point, away from Γ, VASP relaxed eleven defect structures with PBEsol, and then, with r²SCAN+rVV10, the best at each charge that the defect held. A relaxation stops, often at its first step in the second functional, once it is predicted to gain under 4 meV more in the first or 8 meV in the second, and that gain is counted. One that runs out of steps may have up to 50 meV left. The size correction (after Kumagai and Oba) uses a static permittivity of 10.1 to 10.5 by axis. Of two sites it is on the one that is lowest at a charge of −1, by 0.31 eV in PBEsol. Its other charges were started only there, and on another site its levels may differ.", "Only the nearest neighbours are listed, so longer bonds may be left out.", "A shallow level's depth isn't the hybrid's own, since the model takes its mass and permittivity from the study in r²SCAN.", "The remaining notes are on the crystal's structure and ground state.", "The gap in r²SCAN+rVV10 is typically 20 to 30% too narrow, by our tests.", "With spin–orbit coupling a gap in r²SCAN+rVV10 is usually too narrow, so it needn't be nearer the real one than the gap without."], "caution": "Some of these results are doubtful; see the notes after them.", "values": {"host_band_gap_eV": 1.69, "stable_charges": [0, -1], "transition_levels": [{"charges": "0/-1", "above_valence_band_eV": 0.08, "below_conduction_band_eV": 1.61, "kind": "shallow acceptor"}]}, "structure": {"cell": {"a": 4.434, "c": 7.355}, "sites": [["Cd", "1a", 0, 0, 0], ["Zn", "1b", "1/3", "2/3", 0.4924], ["Te", "1a", 0, 0, 0.3819], ["Te", "1b", "1/3", "2/3", 0.8508]], "relaxed_in": "r²SCAN+rVV10", "starting_structure": "a calculated one from the Alexandria database"}, "ground_state": {"method": "r²SCAN+rVV10", "program": "our DFT code", "energy_above_hull_meV_per_atom": 25, "magnetic_order": "none"}, "notes_on_the_results": {"notes": ["VASP then ran HSE06 on two of the defect's structures and on the perfect cell, with the atoms held. Those are the states that were stable in r²SCAN or might become so, and the hybrid hasn't tested any other charge. The valence-band top is the perfect cell's highest level, moved by r²SCAN's step from its k-point to the true top, and the gap of 1.7 eV is HSE06's by our DFT code. These values leave out spin–orbit coupling, which narrows the ground state's gap by 0.27 eV.", "As the Fermi level rises through the gap, the defect's charge goes from 0 to −1. (0/−1) is shallow: no deeper state of its hole was found, and a hydrogen-like model with a calculated band mass of 0.62 free-electron masses binds it by roughly 0.08 eV. No positive state was found to be stable in the gap.", "Counting from the valence-band top, the study from r²SCAN+rVV10's energies, in the same gap, has (0/−1) shallow, about 0.08 eV from the valence-band top by a hydrogen-like model.", "At a charge of −1, it has 1 Zn at 1.94 Å and 3 Cd at 2.19 Å, where Te had 1 Zn at 2.64 Å and 3 Cd at 2.79 Å, and one Zn atom has moved 0.7 Å towards the defect's site.", "In HSE06 some of the charge is in a band at a charge of 0, so that state is left out.", "These further numbers aren't settled. A state at a charge of 0 isn't counted, since some of the charge is in a band. If it is counted, then by HSE06's own states, at 0 and −1, (0/−1) lies 0.00 eV above the valence-band top. The energy of so spread a hole depends on the cell. At its one k-point, the perfect crystal's highest filled level lies 0.21 eV below the valence-band top, and the hole gains up to 0.09 eV by exchange with itself.", "The remaining notes are on the crystal's structure and ground state.", "Another structure of this formula, one from the Materials Project in space group I-42d, lies 22 meV per atom below the crystal."], "on_the_method": {"known_error": "Only two deep acceptors' levels were checked, which were 0.06 and 0.13 eV deeper than measured."}}, "run_times": {"this_property": ["Our DFT code, r²SCAN single point, 2 runs (4 atoms): 3 s (75 k-points) and 6 s (375 k-points) on 4 vCPUs (AMD EPYC).", "Our DFT code, r²SCAN single point with band energies, 2 runs (4 atoms, 75 k-points): 4 s (bands at 7 k-points) and 7 s (bands at 68 k-points) on 4 vCPUs (AMD EPYC).", "Our DFT code, HSE06 single point (4 atoms, 144 k-points): 20 s on 16 vCPUs (AMD EPYC).", "Our DFT code, r²SCAN single point with band energies (4 atoms, 196 k-points, bands at 4 k-points): 6 s on 4 vCPUs (AMD EPYC).", "Our DFT code, r²SCAN DFPT Γ-point phonons, permittivity and Born charges with their ground state (4 atoms, 240 k-points, 756-point k-mesh for the density and further k-points of its own for the field's response): 38 s on 16 vCPUs (AMD EPYC).", "pydefect, finite-size charge corrections, 11 runs: 2 to 3 s each on 4 vCPUs (AMD EPYC), summing to 23 s.", "Its runs, timed or not, include those on the perfect crystal, and the semilocal search for the defect's structures."]}}